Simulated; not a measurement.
{"formula": "Ti3AlC", "space_group": "Pm-3m", "property": "dilute substitutional solute", "of": {"solute": "Te"}, "method": {"name": "r²SCAN supercell, relaxed in a fixed cell and corrected for its strain", "program": "dft", "known_error": "In pure non-magnetic metals, plain r²SCAN missed 22 measured heats of solution by 0.13 eV on average and up to 0.5, 32 changes of volume by 0.6 Å³ and up to 3.8, with transition metals' the worst, and 18 bindings with a vacancy by 0.07 eV and up to 0.2, and all three heats at saturation were 0.3 to 0.7 eV too high; no compound was checked."}, "notes": ["One atom of Te took the place of one of Al or Ti or C in a supercell of 50 atoms that repeats every 9.3 Å, and the atoms were relaxed in the fixed cell. Each of three unlike sites was calculated.", "Only the kinds of vacancy beside the solute were calculated, and the host's commonest may be another."], "values": {"replaces": "Al", "heat_of_solution_from_its_element_eV": 0.1, "chemical_potential_of_the_replaced_atom_for_that_heat_from_its_element_eV": -0.95, "heat_of_solution_at_saturation_eV": 1.77, "change_of_volume_Å3_per_solute_atom": 3.2, "strongest_binding_with_a_neighbouring_vacancy_eV": 0.91, "that_vacancy_is_of": "Ti"}, "structure": {"cell": {"a": 4.167}, "sites": [["Ti", "3c", 0, 0.5, 0.5], ["Al", "1a", 0, 0, 0], ["C", "1b", 0.5, 0.5, 0.5]], "relaxed_in": "r²SCAN", "starting_structure": "a calculated one from the Materials Project"}, "ground_state": {"method": "r²SCAN", "program": "dft", "energy_above_hull_meV_per_atom": 0, "magnetic_order": "none"}, "notes_on_the_results": {"notes": ["Its heat of solution on Al is 0.10 eV, counted from trigonal Te (space group P3_121). That is for the growth of the host that favours the solute most, with a chemical potential, counted from the element at 0 K, of −0.95 eV for Al, in equilibrium with solid Ti₃Al from the Materials Project and solid Ti₃C₂ from Alexandria. The heat would be 4.70 eV on Ti and 5.49 eV on C, in the growth that favours each. So those differences needn't be site preferences. The Te prefers the site of Al to that of Ti by 4.69 eV where the host is grown poorest in Al or C, and the site of Al to that of Ti by 4.36 eV where it is poorest in Ti. At saturation the heat on Al is 1.77 eV, with chemical potentials, counted from the elements at 0 K, of −1.68 eV for Te and −0.95 eV for Al, in equilibrium with solid Ti₃Al from the Materials Project, solid Ti₃C₂ from Alexandria and solid Ti₅Te₄ from the Materials Project. That heat depends on how stable solid Ti₃C₂ really is, for which only a predicted structure was used. The higher the heat at saturation, the less dissolves.", "With the Te on Al, relaxing moves the nearest atoms: 12 Ti by 0.04 Å outwards. The Te stays on the site, and as nearest neighbours has 12 Ti at 2.99 Å. By the cell's stress and the host's bulk modulus, each atom of Te would swell the crystal by 3.2 Å³, or 22% of a mean atom's volume. This state has no moments, and no run started with one on the solute.", "On Ti the Te would change the volume by +9.2 Å³, and has 2 C at 2.25 Å. On C it would change the volume by +37.8 Å³, and has 6 Ti at 2.40 Å.", "Its binding energy with a vacancy of Ti at 2.95 Å is 0.91 eV, so they attract. There the Te, which is on Al, hardly moves towards the empty site or away. With other neighbours it is 0.51 eV for Al at 4.17 Å. Each is counted from the solute and the vacancy in cells of their own, with every cell corrected for its strain. A lone vacancy takes 2.88 eV on Ti and 2.90 eV on Al, in the growth for which the heat of solution is given.", "No site between the atoms was calculated. Each cell was relaxed again after the Te, or a lone vacancy's neighbour, had been pushed 0.3 Å off its place, so that no symmetry could hold it. That gained no more than 0.02 eV. A lower form may still have been missed. Zero-point motion and the entropy of vibrations are left out."]}, "run_times": {"this_property": ["Choice of a supercell: 2 s on 16 vCPUs (Intel Xeon).", "r²SCAN single point, 17 runs: from 19 s (5 atoms, 2,400 k-points) to 3.3 min (49 atoms, 240 k-points) on 16 vCPUs (AMD EPYC), summing to 25 min.", "r²SCAN relaxation in a fixed cell, 21 runs (3×3×3 k-mesh): from 25 s (50 atoms, 4 steps) to 76 s (50 atoms, 7 steps) on 16 vCPUs (AMD EPYC), summing to 16 min.", "Together these used 11 vCPU-hours.", "Its runs, timed or not, include those on the perfect crystal, but not any shared ones behind its elements' energies and its competing phases."]}}